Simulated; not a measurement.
{"formula": "Zr4Ta2Ge3C3", "space_group": "C2/c", "property": "plasma frequency and Fermi velocity", "method": {"name": "r²SCAN", "program": "The DFT code and BoltzTraP2 26.3.1", "known_error": "In our tests on 28 metals, its plasma frequencies missed the measured ones by 13% in the median and were mostly too high, most of all in the magnets Fe and FeSn, at 1.7 and 2.6 times the measured."}, "notes": ["BoltzTraP2 interpolated the bands from 3383 irreducible k-points. The sums over the Fermi surface are at 300 K, without spin–orbit coupling. The plasma frequency is Drude's, unscreened. All electrons are taken to have one mean free path λ, which isn't calculated. Correlations that make electrons heavier are left out."], "values": {"plasma_frequency_eV": 3.97, "rms_fermi_velocity_1e5_m_per_s": 4.87, "resistivity_times_mean_free_path_1e-16_ohm_m2": 16.3, "lowest_plasma_frequency_eV": 2.74, "highest_plasma_frequency_eV": 4.52, "resistivity_times_mean_free_path_along_best_axis_1e-16_ohm_m2": 12.9, "resistivity_times_mean_free_path_along_worst_axis_1e-16_ohm_m2": 29.1}, "structure": {"cell": {"a": 9.829, "b": 5.676, "c": 13.833, "beta": 103.85}, "sites": [["Zr", "8f", 0.1165, 0.079, 0.098], ["Zr", "8f", 0.2147, 0.0855, 0.4021], ["Ta", "8f", 0.0577, 0.4141, 0.9162], ["Ge", "4e", 0, 0.8756, 0.25], ["Ge", "8f", 0.1447, 0.4397, 0.249], ["C", "4c", 0.25, 0.25, 0], ["C", "8f", 0.0812, 0.2557, 0.5]], "relaxed_in": "r²SCAN", "starting_structure": "a calculated one from the Open Quantum Materials Database"}, "ground_state": {"method": "r²SCAN", "program": "dft", "energy_above_hull_meV_per_atom": 45, "magnetic_order": "none"}, "notes_on_the_results": {"notes": ["The plasma frequency is 4.52 eV at 2° from a, 4.39 along b and 2.74 at 2° from the normal to the ab plane, with a root mean square of 3.97. On their own k-mesh, these sums have 0.40 states per eV and atom at the Fermi level.", "The resistivity times λ is 12.9 × 10⁻¹⁶ Ω m² at 3° from a, 13.8 along b and 29.1 at 3° from the normal to the ab plane, with a harmonic mean of 16.3."]}, "run_times": {"this_property": ["r²SCAN single point with band energies, 13 runs (24 atoms, 144 k-points): from 23 s (bands at 57 k-points) to 98 s (bands at 846 k-points) on 16 vCPUs (AMD EPYC), summing to 15 min.", "BoltzTraP2, band interpolation and Boltzmann transport, 4 runs (24 atoms, 10 bands): from 4 s (418 irreducible k-points) to 10 s (1,248 irreducible k-points) on 4 vCPUs (Intel Xeon), summing to 25 s.", "BoltzTraP2, band interpolation and Boltzmann transport (24 atoms, 10 bands, 3,383 irreducible k-points): 30 s on 32 vCPUs (Intel Xeon).", "Together these used 4.3 vCPU-hours."]}}